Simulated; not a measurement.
{"formula": "K3WBr2Cl6", "space_group": "C2/m", "property": "magnetic ground state among collinear orders", "method": {"name": "r²SCAN+U+rVV10 (U = 3 eV on W)", "program": "dft", "known_error": "On oxides and halides with a U in our tests, it told rightly whether a magnet has a net moment or is an antiferromagnet in 158 of 184, missed measured ordered moments by 0.3 μB on average, and gave an order to 10 of 11 that really have none. Its competing phases and elements may have used any of our builds. Put on one zero, their energies agreed within 0.13 meV per atom in nine of ten, but about one magnetic run in fifty ended in another state."}, "notes": ["The moments are spins alone, and a site's is that within a sphere whose radius is about 0.4 of its atom's shortest bond. That holds only a third to three quarters of a 4d or 5d ion's spin.", "The values with spin–orbit coupling rest on a further run, with no atom moved and the spins started along c. All the others leave it out.", "The magnetic orders were compared without spin–orbit coupling, which is strong on W, and can change which is lowest.", "A U can give moments to a compound with one d electron that really has none, as it does the metal SrVO₃, and VO₂, whose ions really pair."], "caution": "Some of these results are doubtful; see the notes after them.", "values": {"magnetic_order": "ferromagnetic", "kind_of_order_is_decided_in_this_method": false, "net_moment_μB_per_formula_unit": 1.0, "magnetisation_T": 0.031, "site_moments_μB": {"W": 0.65}, "with_spin_orbit": {"sizes_of_spin_moments_μB": {"W": 0.62}, "net_spin_moment_μB_per_formula_unit": 0.95}, "without_it_on_the_same_k_points": {"sizes_of_spin_moments_μB": {"W": 0.65}, "net_spin_moment_μB_per_formula_unit": 1.0}, "list_of_orders": [{"order": "spins opposed in none of the W–W pairs at 5.52 Å, none at 8.51 Å and all at 9.04 Å", "energy_meV_per_magnetic_atom": 0.0}, {"order": "spins opposed in none of the W–W pairs at 5.52 Å, all at 8.51 Å and half at 9.04 Å", "energy_meV_per_magnetic_atom": 0.0}, {"order": "parallel spins", "energy_meV_per_magnetic_atom": 0}, {"order": "spins opposed in all of the W–W pairs at 5.52 Å, none at 8.51 Å and all at 9.04 Å", "energy_meV_per_magnetic_atom": 3.4}]}, "structure": {"cell": {"a": 15.953, "b": 8.509, "c": 5.523, "beta": 91.44}, "sites": [["K", "2a", 0, 0, 0], ["K", "4f", 0.25, 0.25, 0.5], ["W", "2d", 0, 0.5, 0.5], ["Br", "4i", 0.1941, 0, 0.0915], ["Cl", "4i", 0.3826, 0, 0.7481], ["Cl", "8j", 0.0648, 0.304, 0.7348]], "relaxed_in": "r²SCAN+U+rVV10 (U = 3 eV on W)", "starting_structure": "a calculated one from the Alexandria database"}, "ground_state": {"method": "r²SCAN+U+rVV10", "program": "dft", "energy_above_hull_meV_per_atom": 104}, "notes_on_the_results": {"notes": ["By their coarse meshes of k-points, the list's energies can be several meV off.", "The magnetic order is undecided, since the lowest states are too close to rank with confidence. One of them has opposed spins and no net moment, and the values are for another.", "This is the lowest state found from eight collinear starts. The list's distances and energies, per W, are from rougher runs with fewer k-points, on the structure relaxed from parallel spins. With the full k-points, and relaxed only where that promised a gain, the best other state lies within 0.1 meV per W of it. In the rougher runs, an opposed order at +3.4 meV per W has a gap in r²SCAN+U+rVV10 that is 0.05 eV wider than parallel spins'. The list leaves out further states, from +3.4 up.", "The electrons with a U may settle in several states, and this is the lowest that a search found in this cell.", "The gap in r²SCAN+U+rVV10 may be too narrow, but a U on Mo or W can also open a gap in a crystal that is really a metal."]}}